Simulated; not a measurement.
{"formula": "AlTa3N4", "space_group": "Pm-3m", "property": "phonon-limited electrical resistivity", "method": {"name": "An attempt at harmonic phonons and their coupling to the electrons by linear response in PBEsol, with spin–orbit coupling", "program": "dft", "known_error": "In our tests on 16 heavy metals it gave 0.6 to 1.3 times the measured resistivities, and typically 0.85 times."}, "notes": ["The second relaxation has no spin–orbit coupling.", "It's in PBEsol since the DFT code's linear response in r²SCAN doesn't take spin–orbit coupling."], "values": {"resistivity_300K_microohm_cm": null}, "structure": {"cell": {"a": 4.356}, "sites": [["Al", "1a", 0, 0, 0], ["Ta", "3c", 0, 0.5, 0.5], ["N", "1b", 0.5, 0.5, 0.5], ["N", "3d", 0.5, 0, 0]], "relaxed_in": "r²SCAN", "starting_structure": "an ordered model of a disordered alloy, made by putting other elements into a structure from the Materials Project or the Crystallography Open Database and relaxing it with the learned potential PET-OMat"}, "ground_state": {"method": "r²SCAN", "program": "dft", "energy_above_hull_meV_per_atom": 570, "magnetic_order": "none"}, "notes_on_the_results": {"notes": ["No value is given. In PBEsol it has an imaginary harmonic phonon, of 21.8i meV at Γ. The crystal may distort, or be held by its atoms' own motion, or the functional may be wrong. Over the three modes of that frequency, N has 69% of the atoms' mean square displacement and Ta 30%. Of the mean square motion between N and its nearest neighbours (Ta and Al), 3% is along the bonds and the rest across them. The run stops at the first phonon past about 2.5i meV, so any that it hadn't reached may be more strongly imaginary. For the linear response, the crystal was first relaxed again in PBEsol, where its volume is 1.0% smaller."]}, "run_times": {"this_property": ["PBEsol single point, 2 runs (8 atoms): 4 s (108 k-points) and 5 s (1,024 k-points) on 4 vCPUs (AMD EPYC).", "PBEsol relaxation (8 atoms, 500 k-points, 5 steps): 6 s on 4 vCPUs (AMD EPYC).", "PBEsol+SOC DFPT electron–phonon coupling with its ground state, Boltzmann resistivity and Eliashberg equations, stopped early after an imaginary phonon (8 atoms, 9×9×9 k-mesh, 3×3×3 q-mesh): 70 s on 60 vCPUs (Intel Xeon).", "Together these used 71 vCPU-minutes."]}}